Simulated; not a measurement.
{"formula": "TiFe2", "space_group": "P6_3/mmc", "property": "band gap", "method": {"name": "HSE06, without phonons or spin–orbit coupling", "program": "dft", "known_error": "In our tests HSE06 closed several narrow gaps, of up to 0.3 eV, and an optical one of 0.75 eV. A zero can also be false where the real crystal has a lower symmetry."}, "notes": ["The remaining notes are on the crystal's structure and ground state.", "A real form can lie above another if it is made at high pressure or temperature. DFT can also misrank two forms, as r²SCAN puts rutile above anatase, and hcp Co above bcc.", "r²SCAN puts the magnetic metals Cr, Fe and Co too low in energy beside many of their compounds, so one that has been made can seem unstable, most of all where that element is among its competing phases.", "r²SCAN can give a metal moments that are too large, or that the real one lacks, and can choose the wrong order."], "values": {"band_gap_eV": 0.0}, "structure": {"cell": {"a": 4.844, "c": 7.852}, "sites": [["Ti", "4f", "1/3", "2/3", 0.0604], ["Fe", "2a", 0, 0, 0], ["Fe", "6h", 0.8312, 0.6624, 0.25]], "relaxed_in": "r²SCAN", "starting_structure": "a measured one from the Crystallography Open Database"}, "ground_state": {"method": "r²SCAN", "program": "dft", "energy_above_hull_meV_per_atom": 7, "band_gap_eV": 0.0, "magnetic_order": "ferrimagnetic"}, "notes_on_the_results": {"notes": ["Neither spin has a gap at the Fermi level in HSE06.", "The remaining notes are on the crystal's structure and ground state.", "The crystal lies 7 meV per atom above another structure of this formula, one built by analogy in space group Fd-3m."]}, "run_times": {"this_property": ["HSE06 single point with band energies (12 atoms, 144 k-points, bands at 6 k-points, spin-polarised): 12 min on 16 vCPUs (AMD EPYC).", "HSE06 single point (12 atoms, 144 k-points, spin-polarised): 2.7 min on 16 vCPUs (AMD EPYC).", "Together these used 3.9 vCPU-hours."]}}